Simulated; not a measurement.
{"formula": "Sc3OS", "space_group": "Cmcm", "property": "orbital make-up of the electronic states", "method": {"name": "r²SCAN, with Löwdin's projections of the states", "program": "our DFT code", "known_error": "In our tests on 61 crystals, our DFT code and VASP agreed within 0.05 eV on a centre and 1 point on a share nine times in ten, but another choice of orbitals often changes a share by 10 to 60% of itself, and typically moves a centre by 0.1 eV, or by 0.3 for an early metal's d and 0.7 for a metal's p."}, "notes": ["Our DFT code projects the states on free atoms' orbitals, made orthogonal by Löwdin's method, and our own script averages over energy, so counts and shares are approximate.", "A shell's centre is the mean energy of the middle 80% of its filled states, over all its element's atoms, and its marks are the means around their 10% and 90% points. Its count includes its share of the bonds, so a formally empty shell has one too.", "What a shell has below the lowest energy that is counted, as in the 2s bands of N, O and F, is left out, so its count can be short.", "Energies are from the Fermi level, and states are counted down to −12 eV. A shell may have gaps between its marks, so its centre is a mean and needn't be a level. Weight in a distant band can pull a mark far out, and the centre too.", "Densities of states are of both spins, and are converged to about 5%, except beside narrow peaks and in dips. Those at the Fermi level are averaged over about 0.1 eV, so beside a steep edge they take in its tail.", "The rest of the states lies in shells that aren't named, such as most elements' outer s, or in no orbital, as between the atoms. Most metals' empty p shells aren't projected on, so their neighbours' counts and shares take in part of that weight.", "The d shell of Sc is wide enough to take in part of the neighbours' states, so its weight in the filled states and at the Fermi level can be too high."], "values": {"filled_shells": {"Sc 3d": {"electrons_per_atom": 1.8, "centre_eV": -2.14, "lower_mark_eV": -6.4, "upper_mark_eV": -0.2}, "O 2p": {"electrons_per_atom": 5.0, "centre_eV": -6.14, "lower_mark_eV": -6.9, "upper_mark_eV": -5.2}, "S 3p": {"electrons_per_atom": 4.8, "centre_eV": -5.56, "lower_mark_eV": -7.1, "upper_mark_eV": -4.1}}, "states_at_the_fermi_level_per_eV_per_atom": 0.42, "mean_states_per_eV_per_atom_in_ranges_from_the_fermi_level": {"−1.5 to 0 eV": 0.56, "−0.3 to 0 eV": 0.57, "0 to 0.3 eV": 0.5, "0 to 1.5 eV": 0.63}, "shares_at_the_fermi_level_percent": {"Sc 3d": 87, "S 3p": 3, "O 2p": 2, "the rest": 8}, "states_at_the_fermi_level_per_eV_per_atom_of_its_element": {"Sc 3d": 0.6, "O 2p": 0.052, "S 3p": 0.053}}, "structure": {"cell": {"a": 3.329, "b": 19.465, "c": 5.064}, "sites": [["Sc", "4c", 0, 0.0415, 0.25], ["Sc", "4c", 0, 0.1941, 0.25], ["Sc", "4c", 0, 0.3977, 0.25], ["O", "4c", 0, 0.6204, 0.25], ["S", "4c", 0, 0.7962, 0.25]], "relaxed_in": "r²SCAN", "starting_structure": "a calculated one from the Alexandria database"}, "ground_state": {"method": "r²SCAN", "program": "our DFT code", "energy_above_hull_meV_per_atom": 77, "magnetic_order": "none"}, "notes_on_the_results": {"notes": ["Within 1.5 eV of the Fermi level the density of states, per eV and atom and averaged over about 0.1 eV, is highest (1.08) at +1.30 eV. Within 1.5 eV of the Fermi level it is lowest (0.18) at the lower end of that range."]}, "run_times": {"this_property": ["Our DFT code, r²SCAN single point with density of states (10 atoms, 847 k-points, 5,200-point k-mesh for the density of states): 40 s on 16 vCPUs (AMD EPYC)."]}}